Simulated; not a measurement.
{"formula": "NiScTeO6", "space_group": "P4_2nm", "property": "electronic permittivity and Born charges", "method": {"name": "HSE06 perturbation theory, with the ions held, on the structure from r²SCAN+U (U = 2.4 eV on Ni), in its magnetic order and averaged over that order's domains", "program": "dft", "known_error": "In our tests of HSE06 on 15 magnetic insulators, beside four in which it gave no value or didn't finish, the electronic permittivity was typically 6% from the measured one, and no crystal's mean error was much over 10%, except in two compounds of Eu, whose values were 20 and 51% too high."}, "notes": ["The indices and the reflectance, at normal incidence, hold well below the gap and above the vibrations, and the polarisability is by Clausius and Mossotti's relation. A single permittivity is a mean over directions, and the single index and the reflectance follow from the mean electronic permittivity. The principal indices are listed lowest first, and the birefringence is their spread.", "Tensors have x along a and y in the plane of a and b, and a Born tensor is that of the atom at its site's listed position, with a row for each direction of the field. An element's sites are numbered in the structure's order.", "The structure's stability wasn't tested in HSE06.", "The values leave out spin–orbit coupling.", "The remaining notes are on the crystal's structure and ground state.", "In our tests on oxides, the gap in r²SCAN with a U missed measured ones by 0.5 eV on average, and was about as often too wide as too narrow.", "r²SCAN+U can choose the wrong magnetic order, or give one to a crystal that really has none."], "caution": "Some of these results are doubtful; see the notes after them.", "values": {"electronic_permittivity": 5.24, "refractive_index": 2.29, "principal_refractive_indices": [2.16, 2.16, 2.526], "birefringence": 0.365, "reflectance_below_the_gap": 0.154, "electronic_polarisability_Å3_per_formula_unit": 13.9, "electronic_permittivity_tensor": [[4.67, 0, 0], [0, 4.67, 0], [0, 0, 6.38]], "born_charges_e": [{"site": "Ni", "mean": 2.85, "tensor": [[2.57, -0.52, 0], [-0.52, 2.57, 0], [0, 0, 3.41]]}, {"site": "Sc", "mean": 4.0, "tensor": [[3.72, -0.67, 0], [-0.67, 3.72, 0], [0, 0, 4.57]]}, {"site": "Te", "mean": 5.99, "tensor": [[5.72, -1.62, 0], [-1.62, 5.72, 0], [0, 0, 6.52]]}, {"site": "O1", "mean": -1.99, "tensor": [[-1.72, -0.48, 0.07], [-0.48, -1.72, 0.07], [0.36, 0.36, -2.53]]}, {"site": "O2", "mean": -2.13, "tensor": [[-2.01, -0.71, 0.18], [-0.71, -2.01, 0.18], [0.07, 0.07, -2.37]]}, {"site": "O3", "mean": -2.3, "tensor": [[-2.27, -1.14, -0.15], [-1.14, -2.27, -0.15], [-0.28, -0.28, -2.35]]}]}, "structure": {"cell": {"a": 4.691, "c": 9.043}, "sites": [["Ni", "2a", 0, 0, 0], ["Sc", "2a", 0, 0, 0.3303], ["Te", "2a", 0, 0, 0.6648], ["O", "4c", 0.1815, 0.1815, 0.8337], ["O", "4c", 0.1949, 0.1949, 0.5119], ["O", "4c", 0.2046, 0.2046, 0.1621]], "relaxed_in": "r²SCAN+U (U = 2.4 eV on Ni)", "starting_structure": "a calculated one from the Alexandria database"}, "ground_state": {"method": "r²SCAN+U", "program": "dft", "energy_above_hull_meV_per_atom": 93, "magnetic_order": "antiferromagnetic"}, "notes_on_the_results": {"notes": ["Where the gap without exact exchange is narrow or closed, as it is here, HSE06's electronic permittivity can be far off.", "The remaining notes are on the crystal's structure and ground state.", "In its magnetic order, a distortion strains the crystal by up to 0.9% and shifts atoms by up to 0.05 Å, which is averaged out in the structure that is given.", "The ground state's band edges weren't searched for again with spin–orbit coupling, so its gap with that may be too wide."]}, "run_times": {"this_property": ["HSE06 single point (36 atoms, 24 k-points, spin-polarised): 28 min on 16 vCPUs (AMD EPYC).", "HSE06 DFPT permittivity and Born charges with their ground state (36 atoms, 24 k-points, further k-points of its own for the field's response, spin-polarised): 14 min on 32 vCPUs (AMD EPYC).", "Together these used 15 vCPU-hours."]}}